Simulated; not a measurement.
{"formula": "MgPdAu4", "space_group": "C2/m", "property": "Bader charges", "method": {"name": "r²SCAN, with Bader's analysis of the density", "program": "our DFT code", "known_error": "In our tests on over 100 crystals, our DFT code's and VASP's mean charges of an element differed by 0.01 e in the median, and by about 0.3 e at most, in perchlorates, where our DFT code's match a calculation with all the electrons."}, "notes": ["Sites are numbered by element in the order of the structure's list, and are given only where an element's atoms differ by 0.05 e or more.", "A Bader charge is not an oxidation state: in a salt it's usually smaller, and in an alloy it also counts how the atoms share the space.", "Our own script averages the atoms' charges, and gives any maximum of the density on a bond between two like atoms of a non-metal or metalloid to those atoms.", "Electrons between the atoms, as in an electride, count as an atom's unless the density has a maximum there.", "The values leave out spin–orbit coupling."], "values": {"mean_charges_e": {"Mg": 1.65, "Pd": -0.15, "Au": -0.38}, "charges_of_unlike_sites_e": {"Au1": -0.43, "Au2": -0.32}, "mean_basin_volumes_Å3": {"Mg": 5.5, "Pd": 16.9, "Au": 19.7}}, "structure": {"cell": {"a": 4.982, "b": 8.723, "c": 4.95, "beta": 109.61}, "sites": [["Mg", "2a", 0, 0, 0], ["Pd", "2d", 0, 0.5, 0.5], ["Au", "4g", 0, 0.3359, 0], ["Au", "4h", 0, 0.1641, 0.5]], "relaxed_in": "r²SCAN", "starting_structure": "a calculated one from the Alexandria database"}, "ground_state": {"method": "r²SCAN", "program": "our DFT code", "energy_above_hull_meV_per_atom": 28, "magnetic_order": "none"}, "run_times": {"this_property": ["Our DFT code, r²SCAN single point with Bader charges (6 atoms, 10×10×10 k-mesh): 33 s on 4 vCPUs (AMD EPYC)."]}}